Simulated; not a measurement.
{"formula": "BiSb3Te6", "space_group": "Cm", "property": "Seebeck coefficient against doping and temperature", "of": {"carriers": "holes"}, "method": {"name": "Boltzmann equation at a constant relaxation time, on HSE06's bands with spin–orbit coupling, as our own script fitted them to its levels and r²SCAN's", "program": "The DFT code and BoltzTraP2 26.3.1", "known_error": "In our tests on five undoped semimetals at 300 K, it had the wrong sign in two, and missed the measured coefficients by 8 to 79 μV/K, while it gave another, Fe₂VAl, a false gap of about 1 eV. In later tests with the DFT code on ScAs and WSi₂, whose bands overlap by over 1 eV, it had the right signs, and missed their small coefficients by up to 7 μV/K. In our tests on 16 doped crystals with gaps under 1 eV in r²SCAN, it missed 66 measured coefficients by 20 μV/K in the median, and nine in ten by under 70. Our checks add no k-points between the lines that a note describes, so a value can occasionally be off by several times what they show, above all where many bands cross near an edge, as in a supercell."}, "notes": ["Each mass is that of one parabolic band with as many holes and the same conductivity or Seebeck coefficient. Those are of the holes alone, and count the undoped crystal's own among them.", "The values without an axis are for grains of all orientations side by side. In so low a symmetry the axes are the conductivity's principal ones, which are found anew at each doping and temperature.", "While one sign of carrier conducts, the coefficient depends on how the relaxation time changes with energy, and not on its length. The second set of values has scattering in proportion to the density of states, which in doped crystals missed measurements by more, nearly always falling short, and sometimes had the wrong sign.", "The highest power factor is sought among the dopings of 10¹⁷ to 10²¹ per cm³ that give the coefficient the carriers' own sign, and leave the Fermi level within 0.5 eV of the gap.", "Doping only moves the Fermi level in the static crystal's bands, which is crude at 10²¹ per cm³. Phonon drag and polarons are left out, and whether the crystal can be so doped or so heated isn't calculated.", "The remaining notes are on the crystal's structure and ground state.", "The ground state's two gaps alone don't show whether spin–orbit coupling has inverted the bands.", "Without spin–orbit coupling, the gap in r²SCAN+rVV10 of a compound of Pb, Bi or Po can be far wider than the real one, as it is in PbTe and Bi₂Te₃.", "With spin–orbit coupling a gap in r²SCAN+rVV10 is usually too narrow, unless the bands are inverted, so it needn't be nearer the real one than the gap without."], "caution": "Some of these results are doubtful; see the notes after them.", "values": {"net_doping_per_cm3": [1e+18, 1e+19, 1e+20, 1e+21], "seebeck_coefficient_microvolt_per_K": {"300 K": [319, 259, 110, 25], "600 K": [60, 196, 176, 49], "900 K": [38, 79, 193, 78]}, "seebeck_coefficient_with_scattering_by_density_of_states_microvolt_per_K": {"300 K": [64, 138, 53, -17], "600 K": [-89, -12, 91, -8], "900 K": [-81, -68, 53, 7]}, "seebeck_coefficient_by_axis_microvolt_per_K": {"best conducting": {"300 K": [307, 256, 108, 22], "600 K": [36, 177, 172, 44], "900 K": [14, 54, 184, 74]}, "second": {"300 K": [300, 259, 109, 24], "600 K": [27, 172, 173, 47], "900 K": [12, 52, 185, 72]}, "third": {"300 K": [398, 266, 117, 32], "600 K": [259, 302, 189, 61], "900 K": [206, 231, 230, 95]}}, "conductivity_over_relaxation_time_1e18_per_ohm_m_s": {"300 K": [0.25, 1.9, 15, 70], "600 K": [1.9, 2.3, 13, 66], "900 K": [5.1, 5.2, 11, 60]}, "conductivity_over_relaxation_time_by_axis_1e18_per_ohm_m_s": {"best conducting": {"300 K": [0.33, 2.4, 19, 81], "600 K": [2.5, 2.9, 15, 76], "900 K": [6.6, 6.7, 13, 69]}, "second": {"300 K": [0.31, 2.3, 18, 80], "600 K": [2.5, 2.9, 15, 76], "900 K": [6.6, 6.7, 13, 69]}, "third": {"300 K": [0.13, 1.0, 8.8, 49], "600 K": [0.71, 1.1, 7.6, 46], "900 K": [2.0, 2.2, 6.7, 43]}}, "undoped_seebeck_coefficient_microvolt_per_K": {"300 K": 32, "600 K": 40, "900 K": 33}, "undoped_seebeck_coefficient_with_scattering_by_density_of_states_microvolt_per_K": {"300 K": -154, "600 K": -95, "900 K": -82}, "undoped_seebeck_coefficient_by_axis_microvolt_per_K": {"best conducting": {"300 K": 9, "600 K": 7, "900 K": 9}, "second": {"300 K": -11, "600 K": 15, "900 K": 7}, "third": {"300 K": 283, "600 K": 247, "900 K": 202}}, "undoped_conductivity_over_relaxation_time_1e18_per_ohm_m_s": {"300 K": 0.17, "600 K": 1.9, "900 K": 5.1}, "undoped_conductivity_over_relaxation_time_by_axis_1e18_per_ohm_m_s": {"best conducting": {"300 K": 0.22, "600 K": 2.5, "900 K": 6.7}, "second": {"300 K": 0.22, "600 K": 2.5, "900 K": 6.6}, "third": {"300 K": 0.059, "600 K": 0.67, "900 K": 2.0}}, "undoped_carriers_of_each_sign_per_cm3": {"300 K": 4e+17, "600 K": 6.3e+18, "900 K": 2.2e+19}, "fermi_level_below_the_valence_band_top_eV": {"300 K": [-0.05, 0.01, 0.1, 0.32], "600 K": [-0.09, -0.06, 0.07, 0.3], "900 K": [-0.12, -0.1, 0.01, 0.28]}, "conductivity_mass_in_electron_masses": {"300 K": [0.14, 0.15, 0.18, 0.4], "600 K": [0.2, 0.2, 0.22, 0.43], "900 K": [0.26, 0.26, 0.28, 0.47]}, "seebeck_mass_in_electron_masses": {"300 K": [0.69, 0.74, 0.87, 0.84], "600 K": [0.83, 0.83, 0.86, 0.83], "900 K": [0.87, 0.87, 0.88, 0.91]}, "highest_power_factor_over_relaxation_time_1e10_W_per_m_K2_s": {"300 K": 20, "600 K": 40, "900 K": 54}, "doping_at_that_power_factor_per_cm3": {"300 K": 6e+19, "600 K": 1e+20, "900 K": 3e+20}, "seebeck_coefficient_at_that_power_factor_microvolt_per_K": {"300 K": 138, "600 K": 158, "900 K": 149}, "gap_of_these_bands_eV": 0.12}, "structure": {"cell": {"a": 20.88, "b": 4.313, "c": 7.473, "beta": 96.87}, "sites": [["Bi", "2a", 0, 0, 0], ["Sb", "2a", 0.1931, 0, 0.3981], ["Sb", "2a", 0.4961, 0, 0.5022], ["Sb", "2a", 0.6881, 0, 0.8981], ["Te", "2a", 0.095, 0, 0.6962], ["Te", "2a", 0.2715, 0, 0.0896], ["Te", "2a", 0.4147, 0, 0.7988], ["Te", "2a", 0.5965, 0, 0.2028], ["Te", "2a", 0.7718, 0, 0.5937], ["Te", "2a", 0.9153, 0, 0.3132]], "relaxed_in": "r²SCAN+rVV10", "starting_structure": "a calculated one from the Alexandria database"}, "ground_state": {"method": "r²SCAN+rVV10", "program": "dft", "energy_above_hull_meV_per_atom": 0, "magnetic_order": "none"}, "notes_on_the_results": {"notes": ["The bands are r²SCAN's, corrected by a fit to HSE06's own levels at 36 k-points. Near the edges the fit misses a point that is left out of it by about 6 meV, on average.", "The bands have a gap of 0.12 eV, against a gap of 0.09 eV in r²SCAN with spin–orbit coupling. A narrow gap or an overlap can change much with the method, and these results with it. HSE06 was made self-consistent on a thin k-mesh, which can widen a narrow gap by about 0.05 eV.", "Within 0.3 eV of their top, the valence bands have maxima at a point near k = (0.77, 0.11, 0.1) (4 valleys, with one spin), at a point near k = (0.81, 0, −0.19) (2 valleys, with one spin), at Γ (one valley, 0.02 eV lower), at a point near k = (0.93, 0.14, 0.15) (4 valleys, with one spin, 0.05 eV lower) and further off at other points. Here k is in the reciprocal axes of the conventional cell. Valleys with a barrier of under 15 meV between them count as one. Where the coupling parts the spins, a valley that is named for a point may lie beside it. Where two bands cross, the interpolation can make the crossing look like a valley.", "The sums count the calculated bands' states within 1.2 eV of the band edges, with BoltzTraP2's limit on the Fermi function's argument (fd._FD_XMAX) set to 60. For the second set, our script finds the mean squared velocity at each energy in bins of 0.005 meV, on up to eight randomly shifted k-meshes.", "BoltzTraP2 interpolated the bands from 2,604 k-points that symmetry leaves distinct, and misses further points near the edges by about 1 meV. The crystal's lattice planes lie up to 10.4 Å apart, so each k-point near a band edge was put on a line of 12 across the zone, at right angles to those planes. As a check, the sums were repeated with lines of half as many, and with a Fourier series that is smoother from one line to the next, and on a coarser mesh of the interpolated bands, each time with other random shifts. That changes the given tables of Seebeck coefficients and conductivities by 5% or less, with a coefficient's size taken as at least 86 μV/K and at most 500.", "The undoped crystal's own electrons and holes change the coefficient by 10 μV/K or more up to 10¹⁸ per cm³ at 300 K, up to 10¹⁹ at 600 K and up to 10²⁰ at 900 K, and the second set's often at heavier doping and lower temperature too. Those values hang on the gap, and on giving electrons and holes the same relaxation time.", "The undoped values hang on the gap, and the coefficient above all on the assumption that electrons and holes have the same relaxation time. At 300, 600 and 900 K the two sets disagree even in its sign, so the bands alone don't settle it."]}, "run_times": {"this_property": ["r²SCAN single point, 2 runs (10 atoms): 8 s (36 k-points) and 26 s (135 k-points) on 4 vCPUs (AMD EPYC).", "r²SCAN single point with band energies (10 atoms, 80 k-points, bands at 130 k-points): 25 s on 16 vCPUs (AMD EPYC).", "r²SCAN single point with band energies, 2 runs (10 atoms, 80 k-points): 21 s (bands at 15 k-points) and 23 s (bands at 5 k-points) on 4 vCPUs (AMD EPYC).", "r²SCAN+SOC single point with band energies, 33 runs (10 atoms, 60 k-points): from 24 s (bands at 14 k-points) to 4.7 min (bands at 93 k-points) on 16 vCPUs, summing to 51 min.", "Gaussian-process model of a hybrid's correction to the bands, 3 runs: 5 to 8 s each on 4 vCPUs (AMD EPYC), summing to 21 s.", "HSE06+SOC single point with band energies, 3 runs (10 atoms, 15 k-points, light settings): from 2.4 min (bands at 9 k-points) to 3.2 min (bands at 12 k-points) on 32 vCPUs (AMD EPYC), summing to 8.5 min.", "BoltzTraP2, band interpolation and Boltzmann transport, 3 runs (10 atoms, 18 bands): from 2.5 min (2,173 irreducible k-points) to 2.9 min (2,604 irreducible k-points) on 16 vCPUs, summing to 8.1 min.", "BoltzTraP2, band interpolation and Boltzmann transport (10 atoms, 18 bands, 2,604 irreducible k-points): 71 s on 4 vCPUs (AMD EPYC).", "BoltzTraP2, band interpolation and search for valleys (10 atoms, 18 bands, 673 irreducible k-points): 27 s on 4 vCPUs (AMD EPYC).", "Together these used 21 vCPU-hours."]}}